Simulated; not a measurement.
{"material": "amorphous Sc₀.₈Nb₀.₂O₁.₂₄N₀.₃₁ on 4H-SiC", "family": "amorphous insulators on GaN and silicon carbide", "design": {"channel": "4H-SiC", "host": "Sc", "guest": "Nb", "share": 0.2, "nitrogen": 0.2}, "what": "one periodic stack of amorphous Sc₀.₈Nb₀.₂O₁.₂₄N₀.₃₁ and 4H-SiC(0001), with two interfaces", "formula": "Nb8Sc32C120H24N14O59Si120", "method": "Quenched from the melt with the learned potential PET-MAD, and partly relaxed in r²SCAN with the channel's inner planes held. The barriers use this stack's line-up, HSE06 edges for the channel, and dielectric-dependent PBE0 edges for the vibrating glass. The channel is two mirrored halves, whose backs are capped with hydrogen and face each other across a gap.", "check_against_measurements": {"summary": "Barriers for holes were compared with 18 photoemission values from three groups, mostly of simple oxides on GaN. A change of insulator within one group's values was 0.63 eV off, against 1.03 eV for predicting no change, but among the metal oxides alone it was hardly better than predicting no change. Barriers for electrons failed the same check (1.6 eV off, no better than no change), and oxynitrides, the interface's own dipole and the other properties are unchecked.", "properties": {"barrier for holes": {"bar": "missed, with an error in a change of 0.63 eV, where 0.5 was allowed and predicting no change gives 1.03", "least_change_taken_as_resolved": "0.65 eV"}}, "failed": {"barrier for electrons": "an error in a change of 1.63 eV, against a bar of 0.50 and 1.60 for predicting no change"}}, "known_limit": "Against 12 measured cases on GaN and SiC, ten of this method's conduction edges were within about 0.8 eV, as often high as low. MgO's was about 3 eV too low, and that of an oxide of Al and Ti 1.5 eV too high. So a change in the barrier for electrons between insulators was no better than predicting none.", "caveats": ["By our own rule, a cell is partly crystallised if its cations' strongest Bragg peak is over half a perfect crystal's. Glassy ones have 0.15 to 0.4 of it, and some lie between.", "The hybrid's gaps of these glasses can miss those of real films by about 2 eV either way. Silica's is 9.9 eV against a measured 8.9 (Afanas'ev and Stesmans, 2000), and MgO's barriers on GaN are 2.3 eV for holes and 0.1 for electrons, against a measured 1.2 and 2.8 (Supardan and colleagues, 2019)."], "quench_ps": 13.8, "partly_crystallised": false, "strongest_bragg_peak_of_the_cations": 0.276, "barriers_ev": {"electrons": -0.319, "holes": 1.722}, "r2scan_gap_at_one_k_point_ev": 1.744, "largest_force_left_ev_angstrom": 0.105, "structure_from_learned_potential": {"lattice_angstrom": [[9.228, 5.328, 0.0], [-9.228, 5.328, 0.0], [0.0, 0.0, 43.785]], "sites_fractional": [["Si", 0.9969, 0.4988, 0.6286], ["Si", 0.1629, 0.8309, 0.6265], ["Si", 0.9971, 0.9998, 0.6272], ["Si", 0.163, 0.3321, 0.626], ["Si", 0.33, 0.6635, 0.6274], ["Si", 0.3312, 0.1663, 0.6235], ["Si", 0.4981, 0.4983, 0.6263], ["Si", 0.6628, 0.8326, 0.6274], ["Si", 0.4967, 0.9979, 0.6258], ["Si", 0.6662, 0.3341, 0.6253], ["Si", 0.8342, 0.6703, 0.6275], ["Si", 0.8273, 0.1656, 0.6279], ["C", 0.1644, 0.6635, 0.6125], ["C", 0.3304, 0.9991, 0.6111], ["C", 0.164, 0.1666, 0.6115], ["C", 0.3317, 0.4982, 0.6122], ["C", 0.4968, 0.8297, 0.6122], ["C", 0.4994, 0.334, 0.6114], ["C", 0.6648, 0.6665, 0.613], ["C", 0.8289, 0.9995, 0.6129], ["C", 0.6644, 0.1668, 0.6115], ["C", 0.8328, 0.5021, 0.6125], ["C", 0.9978, 0.8341, 0.6116], ["C", 0.9958, 0.3316, 0.6129], ["Si", 0.1662, 0.6658, 0.5691], ["Si", 0.3326, 0.9995, 0.5683], ["Si", 0.1657, 0.1664, 0.5683], ["Si", 0.333, 0.4999, 0.5687], ["Si", 0.4993, 0.8323, 0.5689], ["Si", 0.5002, 0.3337, 0.5681], ["Si", 0.6666, 0.667, 0.569], ["Si", 0.8321, 0.9998, 0.5692], ["Si", 0.6667, 0.1668, 0.5686], ["Si", 0.834, 0.5009, 0.569], ["Si", 0.9994, 0.8333, 0.5688], ["Si", 0.9989, 0.333, 0.5691], ["C", 0.1667, 0.5, 0.5541], ["C", 0.3333, 0.8333, 0.5541], ["C", 0.1667, 1.0, 0.5541], ["C", 0.3333, 0.3333, 0.5541], ["C", 0.5, 0.6667, 0.5541], ["C", 0.5, 0.1667, 0.5541], ["C", 0.6667, 0.5, 0.5541], ["C", 0.8333, 0.8333, 0.5541], ["C", 0.6667, 1.0, 0.5541], ["C", 0.8333, 0.3333, 0.5541], ["C", 0.0, 0.6667, 0.5541], ["C", 0.0, 0.1667, 0.5541], ["Si", 0.1667, 0.5, 0.5109], ["Si", 0.3333, 0.8333, 0.5109], ["Si", 0.1667, 1.0, 0.5109], ["Si", 0.3333, 0.3333, 0.5109], ["Si", 0.5, 0.6667, 0.5109], ["Si", 0.5, 0.1667, 0.5109], ["Si", 0.6667, 0.5, 0.5109], ["Si", 0.8333, 0.8333, 0.5109], ["Si", 0.6667, 1.0, 0.5109], ["Si", 0.8333, 0.3333, 0.5109], ["Si", 0.0, 0.6667, 0.5109], ["Si", 0.0, 0.1667, 0.5109], ["C", 0.1667, 0.6667, 0.4965], ["C", 0.3333, 0.0, 0.4965], ["C", 0.1667, 0.1667, 0.4965], ["C", 0.3333, 0.5, 0.4965], ["C", 0.5, 0.8333, 0.4965], ["C", 0.5, 0.3333, 0.4965], ["C", 0.6667, 0.6667, 0.4965], ["C", 0.8333, 0.0, 0.4965], ["C", 0.6667, 0.1667, 0.4965], ["C", 0.8333, 0.5, 0.4965], ["C", 0.0, 0.8333, 0.4965], ["C", 0.0, 0.3333, 0.4965], ["Si", 0.1667, 0.6667, 0.4534], ["Si", 0.3333, 0.0, 0.4534], ["Si", 0.1667, 0.1667, 0.4534], ["Si", 0.3333, 0.5, 0.4534], ["Si", 0.5, 0.8333, 0.4534], ["Si", 0.5, 0.3333, 0.4534], ["Si", 0.6667, 0.6667, 0.4534], ["Si", 0.8333, 0.0, 0.4534], ["Si", 0.6667, 0.1667, 0.4534], ["Si", 0.8333, 0.5, 0.4534], ["Si", 0.0, 0.8333, 0.4534], ["Si", 0.0, 0.3333, 0.4534], ["C", 1.0, 0.5, 0.4391], ["C", 0.1667, 0.8333, 0.4391], ["C", 0.0, 0.0, 0.4391], ["C", 0.1667, 0.3333, 0.4391], ["C", 0.3333, 0.6667, 0.4391], ["C", 0.3333, 0.1667, 0.4391], ["C", 0.5, 0.5, 0.4391], ["C", 0.6667, 0.8333, 0.4391], ["C", 0.5, 1.0, 0.4391], ["C", 0.6667, 0.3333, 0.4391], ["C", 0.8333, 0.6667, 0.4391], ["C", 0.8333, 0.1667, 0.4391], ["Si", 1.0, 0.5, 0.3959], ["Si", 0.1667, 0.8333, 0.3959], ["Si", 0.0, 0.0, 0.3959], ["Si", 0.1667, 0.3333, 0.3959], ["Si", 0.3333, 0.6667, 0.3959], ["Si", 0.3333, 0.1667, 0.3959], ["Si", 0.5, 0.5, 0.3959], ["Si", 0.6667, 0.8333, 0.3959], ["Si", 0.5, 1.0, 0.3959], ["Si", 0.6667, 0.3333, 0.3959], ["Si", 0.8333, 0.6667, 0.3959], ["Si", 0.8333, 0.1667, 0.3959], ["C", 0.1667, 0.6667, 0.3815], ["C", 0.3333, 0.0, 0.3815], ["C", 0.1667, 0.1667, 0.3815], ["C", 0.3333, 0.5, 0.3815], ["C", 0.5, 0.8333, 0.3815], ["C", 0.5, 0.3333, 0.3815], ["C", 0.6667, 0.6667, 0.3815], ["C", 0.8333, 0.0, 0.3815], ["C", 0.6667, 0.1667, 0.3815], ["C", 0.8333, 0.5, 0.3815], ["C", 0.0, 0.8333, 0.3815], ["C", 0.0, 0.3333, 0.3815], ["H", 0.1667, 0.6667, 0.357], ["H", 0.3333, 0.0, 0.357], ["H", 0.1667, 0.1667, 0.357], ["H", 0.3333, 0.5, 0.357], ["H", 0.5, 0.8333, 0.357], ["H", 0.5, 0.3333, 0.357], ["H", 0.6667, 0.6667, 0.357], ["H", 0.8333, 0.0, 0.357], ["H", 0.6667, 0.1667, 0.357], ["H", 0.8333, 0.5, 0.357], ["H", 0.0, 0.8333, 0.357], ["H", 0.0, 0.3333, 0.357], ["Si", 0.0045, 0.5026, 0.9999], ["Si", 0.1689, 0.8354, 0.9992], ["Si", 0.9989, 0.9987, 0.9988], ["Si", 0.167, 0.336, 0.9991], ["Si", 0.3388, 0.6685, 0.9991], ["Si", 0.3356, 0.1686, 0.9989], ["Si", 0.5006, 0.501, 0.0002], ["Si", 0.6717, 0.8325, 0.9991], ["Si", 0.5022, 0.9993, 0.9999], ["Si", 0.6658, 0.336, 0.0004], ["Si", 0.836, 0.6644, 0.0007], ["Si", 0.8347, 0.1731, 0.9987], ["C", 0.1714, 0.6697, 0.0135], ["C", 0.3358, 0.0012, 0.0136], ["C", 0.1666, 0.1669, 0.013], ["C", 0.3345, 0.5014, 0.0143], ["C", 0.5039, 0.834, 0.0138], ["C", 0.4998, 0.3346, 0.0145], ["C", 0.6687, 0.6659, 0.0145], ["C", 0.8349, 0.004, 0.0129], ["C", 0.6668, 0.1683, 0.0138], ["C", 0.8354, 0.4984, 0.0145], ["C", 0.0018, 0.8342, 0.0144], ["C", 0.0009, 0.3348, 0.0142], ["Si", 0.1677, 0.6673, 0.0571], ["Si", 0.3336, 0.0002, 0.0571], ["Si", 0.1665, 0.1666, 0.0567], ["Si", 0.3334, 0.5003, 0.0573], ["Si", 0.5006, 0.8332, 0.0572], ["Si", 0.4997, 0.3334, 0.0575], ["Si", 0.6668, 0.6666, 0.0574], ["Si", 0.8337, 0.001, 0.0568], ["Si", 0.6667, 0.1669, 0.0573], ["Si", 0.8337, 0.4996, 0.0576], ["Si", 0.0005, 0.8337, 0.0574], ["Si", 0.0, 0.3333, 0.0573], ["C", 0.1667, 0.5, 0.0718], ["C", 0.3333, 0.8333, 0.0718], ["C", 0.1667, 1.0, 0.0718], ["C", 0.3333, 0.3333, 0.0718], ["C", 0.5, 0.6667, 0.0718], ["C", 0.5, 0.1667, 0.0718], ["C", 0.6667, 0.5, 0.0718], ["C", 0.8333, 0.8333, 0.0718], ["C", 0.6667, 1.0, 0.0718], ["C", 0.8333, 0.3333, 0.0718], ["C", 0.0, 0.6667, 0.0718], ["C", 0.0, 0.1667, 0.0718], ["Si", 0.1667, 0.5, 0.115], ["Si", 0.3333, 0.8333, 0.115], ["Si", 0.1667, 1.0, 0.115], ["Si", 0.3333, 0.3333, 0.115], ["Si", 0.5, 0.6667, 0.115], ["Si", 0.5, 0.1667, 0.115], ["Si", 0.6667, 0.5, 0.115], ["Si", 0.8333, 0.8333, 0.115], ["Si", 0.6667, 1.0, 0.115], ["Si", 0.8333, 0.3333, 0.115], ["Si", 0.0, 0.6667, 0.115], ["Si", 0.0, 0.1667, 0.115], ["C", 0.1667, 0.6667, 0.1294], ["C", 0.3333, 0.0, 0.1294], ["C", 0.1667, 0.1667, 0.1294], ["C", 0.3333, 0.5, 0.1294], ["C", 0.5, 0.8333, 0.1294], ["C", 0.5, 0.3333, 0.1294], ["C", 0.6667, 0.6667, 0.1294], ["C", 0.8333, 0.0, 0.1294], ["C", 0.6667, 0.1667, 0.1294], ["C", 0.8333, 0.5, 0.1294], ["C", 0.0, 0.8333, 0.1294], ["C", 0.0, 0.3333, 0.1294], ["Si", 0.1667, 0.6667, 0.1725], ["Si", 0.3333, 0.0, 0.1725], ["Si", 0.1667, 0.1667, 0.1725], ["Si", 0.3333, 0.5, 0.1725], ["Si", 0.5, 0.8333, 0.1725], ["Si", 0.5, 0.3333, 0.1725], ["Si", 0.6667, 0.6667, 0.1725], ["Si", 0.8333, 0.0, 0.1725], ["Si", 0.6667, 0.1667, 0.1725], ["Si", 0.8333, 0.5, 0.1725], ["Si", 0.0, 0.8333, 0.1725], ["Si", 0.0, 0.3333, 0.1725], ["C", 1.0, 0.5, 0.1868], ["C", 0.1667, 0.8333, 0.1868], ["C", 0.0, 0.0, 0.1868], ["C", 0.1667, 0.3333, 0.1868], ["C", 0.3333, 0.6667, 0.1868], ["C", 0.3333, 0.1667, 0.1868], ["C", 0.5, 0.5, 0.1868], ["C", 0.6667, 0.8333, 0.1868], ["C", 0.5, 1.0, 0.1868], ["C", 0.6667, 0.3333, 0.1868], ["C", 0.8333, 0.6667, 0.1868], ["C", 0.8333, 0.1667, 0.1868], ["Si", 1.0, 0.5, 0.23], ["Si", 0.1667, 0.8333, 0.23], ["Si", 0.0, 0.0, 0.23], ["Si", 0.1667, 0.3333, 0.23], ["Si", 0.3333, 0.6667, 0.23], ["Si", 0.3333, 0.1667, 0.23], ["Si", 0.5, 0.5, 0.23], ["Si", 0.6667, 0.8333, 0.23], ["Si", 0.5, 1.0, 0.23], ["Si", 0.6667, 0.3333, 0.23], ["Si", 0.8333, 0.6667, 0.23], ["Si", 0.8333, 0.1667, 0.23], ["C", 0.1667, 0.6667, 0.2444], ["C", 0.3333, 0.0, 0.2444], ["C", 0.1667, 0.1667, 0.2444], ["C", 0.3333, 0.5, 0.2444], ["C", 0.5, 0.8333, 0.2444], ["C", 0.5, 0.3333, 0.2444], ["C", 0.6667, 0.6667, 0.2444], ["C", 0.8333, 0.0, 0.2444], ["C", 0.6667, 0.1667, 0.2444], ["C", 0.8333, 0.5, 0.2444], ["C", 0.0, 0.8333, 0.2444], ["C", 0.0, 0.3333, 0.2444], ["H", 0.1667, 0.6667, 0.2689], ["H", 0.3333, 0.0, 0.2689], ["H", 0.1667, 0.1667, 0.2689], ["H", 0.3333, 0.5, 0.2689], ["H", 0.5, 0.8333, 0.2689], ["H", 0.5, 0.3333, 0.2689], ["H", 0.6667, 0.6667, 0.2689], ["H", 0.8333, 0.0, 0.2689], ["H", 0.6667, 0.1667, 0.2689], ["H", 0.8333, 0.5, 0.2689], ["H", 0.0, 0.8333, 0.2689], ["H", 0.0, 0.3333, 0.2689], ["O", 0.8079, 0.1664, 0.6658], ["N", 0.9932, 0.1624, 0.8426], ["O", 0.3353, 0.175, 0.6623], ["O", 0.3301, 0.6406, 0.6653], ["O", 0.9942, 0.827, 0.9124], ["N", 0.5131, 0.2221, 0.8373], ["Sc", 0.1548, 0.4872, 0.6931], ["Sc", 0.5614, 0.4086, 0.929], ["N", 0.989, 0.4919, 0.668], ["Sc", 0.6381, 0.0024, 0.6934], ["O", 0.8437, 0.4055, 0.8376], ["N", 0.8434, 0.6645, 0.9617], ["Sc", 0.9948, 0.3547, 0.9298], ["O", 0.614, 0.1722, 0.7171], ["N", 0.1686, 0.3575, 0.9601], ["N", 0.8109, 0.0043, 0.7246], ["O", 0.6348, 0.542, 0.8468], ["Sc", 0.6515, 0.1727, 0.9376], ["O", 0.5434, 0.0891, 0.7887], ["Sc", 0.9903, 0.503, 0.7553], ["Sc", 0.4892, 0.3937, 0.8194], ["O", 0.6713, 0.6775, 0.7232], ["O", 0.4992, 0.4909, 0.6649], ["Nb", 0.3172, 0.4922, 0.934], ["Sc", 0.3383, 0.6019, 0.8069], ["Sc", 0.3422, 0.0301, 0.8095], ["O", 0.1964, 0.078, 0.893], ["Sc", 0.6146, 0.9185, 0.8161], ["O", 0.6583, 0.8278, 0.6665], ["N", 0.6883, 0.1069, 0.8448], ["Nb", 0.7069, 0.2672, 0.808], ["O", 0.9936, 0.9846, 0.961], ["O", 0.18, 0.5285, 0.8394], ["O", 0.5244, 0.3874, 0.7346], ["O", 0.1811, 0.594, 0.7787], ["O", 0.2892, 0.2985, 0.8412], ["N", 0.4949, 0.9923, 0.664], ["O", 0.4743, 0.7855, 0.7823], ["O", 0.1803, 0.747, 0.8959], ["Sc", 0.3289, 0.9883, 0.6837], ["Sc", 0.4908, 0.1818, 0.7506], ["Nb", 0.8121, 0.0515, 0.8756], ["O", 0.0015, 0.8442, 0.7208], ["O", 0.6531, 0.3348, 0.9626], ["O", 0.7453, 0.871, 0.8981], ["Sc", 0.8114, 0.5323, 0.8698], ["O", 0.899, 0.616, 0.7754], ["Nb", 0.5292, 0.1113, 0.8677], ["O", 0.8966, 0.4769, 0.9064], ["N", 0.6858, 0.826, 0.9601], ["O", 0.4934, 0.4959, 0.9625], ["O", 0.4218, 0.4894, 0.7883], ["O", 0.664, 0.3403, 0.6634], ["Sc", 0.8484, 0.8526, 0.6933], ["Sc", 0.8849, 0.8105, 0.8137], ["O", 0.141, 0.6422, 0.7218], ["Sc", 0.1267, 0.8789, 0.8716], ["Sc", 0.1384, 0.9943, 0.7492], ["O", 0.5714, 0.2469, 0.9028], ["Sc", 0.1537, 0.1651, 0.6877], ["O", 0.4658, 0.7261, 0.8432], ["O", 0.5131, 0.9965, 0.9618], ["O", 0.7248, 0.7099, 0.7806], ["N", 0.1608, 0.8278, 0.6649], ["O", 0.7592, 0.0029, 0.7819], ["O", 0.3348, 0.1644, 0.9616], ["Nb", 0.7237, 0.5607, 0.7538], ["O", 0.3228, 0.4895, 0.7198], ["Sc", 0.0065, 0.6807, 0.6918], ["O", 0.3552, 0.9421, 0.8531], ["Sc", 0.0103, 0.3631, 0.822], ["O", 0.3756, 0.3743, 0.9095], ["N", 0.9958, 0.0088, 0.6658], ["O", 0.0011, 0.0054, 0.7821], ["Sc", 0.6535, 0.8285, 0.7533], ["O", 0.6943, 0.6033, 0.9063], ["Nb", 0.9199, 0.1434, 0.7538], ["O", 0.9375, 0.725, 0.8505], ["O", 0.8401, 0.6845, 0.6653], ["O", 0.8241, 0.5027, 0.7229], ["O", 0.2795, 0.9248, 0.7651], ["O", 0.7603, 0.8719, 0.8393], ["Sc", 0.1818, 0.2589, 0.8836], ["O", 0.1122, 0.1756, 0.7345], ["Sc", 0.8159, 0.3308, 0.6934], ["Sc", 0.1687, 0.0138, 0.9373], ["O", 0.9701, 0.3306, 0.7257], ["O", 0.1245, 0.301, 0.7882], ["O", 0.3598, 0.6741, 0.9611], ["O", 0.1675, 0.8401, 0.9615], ["O", 0.3187, 0.1239, 0.7185], ["Sc", 0.2801, 0.652, 0.8762], ["O", 0.4964, 0.8166, 0.7213], ["O", 0.6363, 0.3833, 0.7842], ["O", 0.4546, 0.6814, 0.9037], ["O", 0.8304, 0.1967, 0.961], ["N", 0.9517, 0.1763, 0.9011], ["Sc", 0.3136, 0.7622, 0.751], ["O", 0.1362, 0.9779, 0.8274], ["N", 0.181, 0.4608, 0.9028], ["O", 0.6236, 0.028, 0.903], ["N", 0.8622, 0.2895, 0.7826], ["Nb", 0.811, 0.779, 0.9347], ["Sc", 0.6139, 0.6965, 0.8702], ["Sc", 0.488, 0.6455, 0.6941], ["O", 0.1634, 0.332, 0.6641], ["Sc", 0.3101, 0.3562, 0.7542], ["O", 0.0145, 0.5114, 0.9627], ["Sc", 0.5085, 0.3324, 0.6892], ["Sc", 0.5422, 0.8459, 0.9334], ["O", 0.3197, 0.1856, 0.7832], ["Sc", 0.0262, 0.6622, 0.9314], ["Nb", 0.1263, 0.1572, 0.816]]}, "structure_after_r2scan": {"lattice_angstrom": [[9.228, 5.328, 0.0], [-9.228, 5.328, 0.0], [0.0, 0.0, 43.785]], "sites_fractional": [["Si", 0.997, 0.4988, 0.6282], ["Si", 0.1632, 0.8304, 0.6263], ["Si", 0.9978, 0.0001, 0.6268], ["Si", 0.1632, 0.3323, 0.6259], ["Si", 0.3304, 0.6632, 0.6271], ["Si", 0.3314, 0.1668, 0.6236], ["Si", 0.4985, 0.4983, 0.6262], ["Si", 0.6633, 0.8327, 0.6271], ["Si", 0.4967, 0.9981, 0.6258], ["Si", 0.6663, 0.3343, 0.6252], ["Si", 0.8342, 0.6701, 0.6271], ["Si", 0.8276, 0.166, 0.6275], ["C", 0.1649, 0.6635, 0.6124], ["C", 0.3305, 0.9995, 0.6112], ["C", 0.1646, 0.1672, 0.6114], ["C", 0.3319, 0.4981, 0.6121], ["C", 0.4971, 0.8301, 0.6123], ["C", 0.4995, 0.3339, 0.6114], ["C", 0.665, 0.6666, 0.613], ["C", 0.8293, 0.9997, 0.6128], ["C", 0.6644, 0.167, 0.6115], ["C", 0.8327, 0.5021, 0.6125], ["C", 0.9981, 0.8338, 0.6115], ["C", 0.9962, 0.3316, 0.6128], ["Si", 0.1662, 0.6657, 0.569], ["Si", 0.3326, 0.9996, 0.5683], ["Si", 0.1659, 0.1664, 0.5683], ["Si", 0.3331, 0.4997, 0.5687], ["Si", 0.4994, 0.8323, 0.5688], ["Si", 0.5001, 0.3336, 0.5681], ["Si", 0.6665, 0.6669, 0.569], ["Si", 0.8322, 0.9998, 0.5691], ["Si", 0.6666, 0.1667, 0.5685], ["Si", 0.8339, 0.5008, 0.5689], ["Si", 0.9995, 0.8333, 0.5687], ["Si", 0.999, 0.333, 0.569], ["C", 0.1667, 0.5, 0.5541], ["C", 0.3333, 0.8333, 0.5541], ["C", 0.1667, 1.0, 0.5541], ["C", 0.3333, 0.3333, 0.5541], ["C", 0.5, 0.6667, 0.5541], ["C", 0.5, 0.1667, 0.5541], ["C", 0.6667, 0.5, 0.5541], ["C", 0.8333, 0.8333, 0.5541], ["C", 0.6667, 1.0, 0.5541], ["C", 0.8333, 0.3333, 0.5541], ["C", 0.0, 0.6667, 0.5541], ["C", 0.0, 0.1667, 0.5541], ["Si", 0.1667, 0.5, 0.5109], ["Si", 0.3333, 0.8333, 0.5109], ["Si", 0.1667, 1.0, 0.5109], ["Si", 0.3333, 0.3333, 0.5109], ["Si", 0.5, 0.6667, 0.5109], ["Si", 0.5, 0.1667, 0.5109], ["Si", 0.6667, 0.5, 0.5109], ["Si", 0.8333, 0.8333, 0.5109], ["Si", 0.6667, 1.0, 0.5109], ["Si", 0.8333, 0.3333, 0.5109], ["Si", 0.0, 0.6667, 0.5109], ["Si", 0.0, 0.1667, 0.5109], ["C", 0.1667, 0.6667, 0.4965], ["C", 0.3333, 0.0, 0.4965], ["C", 0.1667, 0.1667, 0.4965], ["C", 0.3333, 0.5, 0.4965], ["C", 0.5, 0.8333, 0.4965], ["C", 0.5, 0.3333, 0.4965], ["C", 0.6667, 0.6667, 0.4965], ["C", 0.8333, 0.0, 0.4965], ["C", 0.6667, 0.1667, 0.4965], ["C", 0.8333, 0.5, 0.4965], ["C", 0.0, 0.8333, 0.4965], ["C", 0.0, 0.3333, 0.4965], ["Si", 0.1667, 0.6667, 0.4534], ["Si", 0.3333, 0.0, 0.4534], ["Si", 0.1667, 0.1667, 0.4534], ["Si", 0.3333, 0.5, 0.4534], ["Si", 0.5, 0.8333, 0.4534], ["Si", 0.5, 0.3333, 0.4534], ["Si", 0.6667, 0.6667, 0.4534], ["Si", 0.8333, 0.0, 0.4534], ["Si", 0.6667, 0.1667, 0.4534], ["Si", 0.8333, 0.5, 0.4534], ["Si", 0.0, 0.8333, 0.4534], ["Si", 0.0, 0.3333, 0.4534], ["C", 1.0, 0.5, 0.4391], ["C", 0.1667, 0.8333, 0.4391], ["C", 0.0, 0.0, 0.4391], ["C", 0.1667, 0.3333, 0.4391], ["C", 0.3333, 0.6667, 0.4391], ["C", 0.3333, 0.1667, 0.4391], ["C", 0.5, 0.5, 0.4391], ["C", 0.6667, 0.8333, 0.4391], ["C", 0.5, 1.0, 0.4391], ["C", 0.6667, 0.3333, 0.4391], ["C", 0.8333, 0.6667, 0.4391], ["C", 0.8333, 0.1667, 0.4391], ["Si", 1.0, 0.5, 0.3959], ["Si", 0.1667, 0.8333, 0.3959], ["Si", 0.0, 0.0, 0.3959], ["Si", 0.1667, 0.3333, 0.3959], ["Si", 0.3333, 0.6667, 0.3959], ["Si", 0.3333, 0.1667, 0.3959], ["Si", 0.5, 0.5, 0.3959], ["Si", 0.6667, 0.8333, 0.3959], ["Si", 0.5, 1.0, 0.3959], ["Si", 0.6667, 0.3333, 0.3959], ["Si", 0.8333, 0.6667, 0.3959], ["Si", 0.8333, 0.1667, 0.3959], ["C", 0.1667, 0.6667, 0.3815], ["C", 0.3333, 0.0, 0.3815], ["C", 0.1667, 0.1667, 0.3815], ["C", 0.3333, 0.5, 0.3815], ["C", 0.5, 0.8333, 0.3815], ["C", 0.5, 0.3333, 0.3815], ["C", 0.6667, 0.6667, 0.3815], ["C", 0.8333, 0.0, 0.3815], ["C", 0.6667, 0.1667, 0.3815], ["C", 0.8333, 0.5, 0.3815], ["C", 0.0, 0.8333, 0.3815], ["C", 0.0, 0.3333, 0.3815], ["H", 0.1667, 0.6667, 0.357], ["H", 0.3333, 0.0, 0.357], ["H", 0.1667, 0.1667, 0.357], ["H", 0.3333, 0.5, 0.357], ["H", 0.5, 0.8333, 0.357], ["H", 0.5, 0.3333, 0.357], ["H", 0.6667, 0.6667, 0.357], ["H", 0.8333, 0.0, 0.357], ["H", 0.6667, 0.1667, 0.357], ["H", 0.8333, 0.5, 0.357], ["H", 0.0, 0.8333, 0.357], ["H", 0.0, 0.3333, 0.357], ["Si", 0.0041, 0.5017, 0.0001], ["Si", 0.169, 0.8346, 0.9994], ["Si", 0.9988, 0.9975, 0.9991], ["Si", 0.1671, 0.3348, 0.9991], ["Si", 0.3383, 0.6673, 0.9993], ["Si", 0.3355, 0.1672, 0.9989], ["Si", 0.5009, 0.4996, 0.0001], ["Si", 0.6719, 0.8317, 0.999], ["Si", 0.5019, 0.9985, 0.9999], ["Si", 0.6658, 0.3345, 0.0002], ["Si", 0.8359, 0.6637, 0.0006], ["Si", 0.8351, 0.172, 0.9988], ["C", 0.1713, 0.6689, 0.0135], ["C", 0.3359, 0.0004, 0.0136], ["C", 0.1667, 0.1659, 0.0128], ["C", 0.3349, 0.5005, 0.0142], ["C", 0.5039, 0.8332, 0.0136], ["C", 0.5, 0.3334, 0.0143], ["C", 0.6686, 0.6651, 0.0143], ["C", 0.8351, 0.003, 0.0129], ["C", 0.6669, 0.1672, 0.0138], ["C", 0.8351, 0.4977, 0.0144], ["C", 0.0018, 0.8333, 0.0143], ["C", 0.0013, 0.3342, 0.0142], ["Si", 0.1677, 0.6672, 0.0571], ["Si", 0.3337, 1.0, 0.0571], ["Si", 0.1664, 0.1664, 0.0568], ["Si", 0.3334, 0.5001, 0.0573], ["Si", 0.5007, 0.833, 0.0572], ["Si", 0.4997, 0.3332, 0.0574], ["Si", 0.6668, 0.6663, 0.0574], ["Si", 0.8337, 0.0007, 0.0568], ["Si", 0.6667, 0.1667, 0.0572], ["Si", 0.8334, 0.4993, 0.0575], ["Si", 0.0004, 0.8334, 0.0573], ["Si", 0.0, 0.3332, 0.0573], ["C", 0.1667, 0.5, 0.0718], ["C", 0.3333, 0.8333, 0.0718], ["C", 0.1667, 1.0, 0.0718], ["C", 0.3333, 0.3333, 0.0718], ["C", 0.5, 0.6667, 0.0718], ["C", 0.5, 0.1667, 0.0718], ["C", 0.6667, 0.5, 0.0718], ["C", 0.8333, 0.8333, 0.0718], ["C", 0.6667, 1.0, 0.0718], ["C", 0.8333, 0.3333, 0.0718], ["C", 0.0, 0.6667, 0.0718], ["C", 0.0, 0.1667, 0.0718], ["Si", 0.1667, 0.5, 0.115], ["Si", 0.3333, 0.8333, 0.115], ["Si", 0.1667, 1.0, 0.115], ["Si", 0.3333, 0.3333, 0.115], ["Si", 0.5, 0.6667, 0.115], ["Si", 0.5, 0.1667, 0.115], ["Si", 0.6667, 0.5, 0.115], ["Si", 0.8333, 0.8333, 0.115], ["Si", 0.6667, 1.0, 0.115], ["Si", 0.8333, 0.3333, 0.115], ["Si", 0.0, 0.6667, 0.115], ["Si", 0.0, 0.1667, 0.115], ["C", 0.1667, 0.6667, 0.1294], ["C", 0.3333, 0.0, 0.1294], ["C", 0.1667, 0.1667, 0.1294], ["C", 0.3333, 0.5, 0.1294], ["C", 0.5, 0.8333, 0.1294], ["C", 0.5, 0.3333, 0.1294], ["C", 0.6667, 0.6667, 0.1294], ["C", 0.8333, 0.0, 0.1294], ["C", 0.6667, 0.1667, 0.1294], ["C", 0.8333, 0.5, 0.1294], ["C", 0.0, 0.8333, 0.1294], ["C", 0.0, 0.3333, 0.1294], ["Si", 0.1667, 0.6667, 0.1725], ["Si", 0.3333, 0.0, 0.1725], ["Si", 0.1667, 0.1667, 0.1725], ["Si", 0.3333, 0.5, 0.1725], ["Si", 0.5, 0.8333, 0.1725], ["Si", 0.5, 0.3333, 0.1725], ["Si", 0.6667, 0.6667, 0.1725], ["Si", 0.8333, 0.0, 0.1725], ["Si", 0.6667, 0.1667, 0.1725], ["Si", 0.8333, 0.5, 0.1725], ["Si", 0.0, 0.8333, 0.1725], ["Si", 0.0, 0.3333, 0.1725], ["C", 1.0, 0.5, 0.1868], ["C", 0.1667, 0.8333, 0.1868], ["C", 0.0, 0.0, 0.1868], ["C", 0.1667, 0.3333, 0.1868], ["C", 0.3333, 0.6667, 0.1868], ["C", 0.3333, 0.1667, 0.1868], ["C", 0.5, 0.5, 0.1868], ["C", 0.6667, 0.8333, 0.1868], ["C", 0.5, 1.0, 0.1868], ["C", 0.6667, 0.3333, 0.1868], ["C", 0.8333, 0.6667, 0.1868], ["C", 0.8333, 0.1667, 0.1868], ["Si", 1.0, 0.5, 0.23], ["Si", 0.1667, 0.8333, 0.23], ["Si", 0.0, 0.0, 0.23], ["Si", 0.1667, 0.3333, 0.23], ["Si", 0.3333, 0.6667, 0.23], ["Si", 0.3333, 0.1667, 0.23], ["Si", 0.5, 0.5, 0.23], ["Si", 0.6667, 0.8333, 0.23], ["Si", 0.5, 1.0, 0.23], ["Si", 0.6667, 0.3333, 0.23], ["Si", 0.8333, 0.6667, 0.23], ["Si", 0.8333, 0.1667, 0.23], ["C", 0.1667, 0.6667, 0.2444], ["C", 0.3333, 0.0, 0.2444], ["C", 0.1667, 0.1667, 0.2444], ["C", 0.3333, 0.5, 0.2444], ["C", 0.5, 0.8333, 0.2444], ["C", 0.5, 0.3333, 0.2444], ["C", 0.6667, 0.6667, 0.2444], ["C", 0.8333, 0.0, 0.2444], ["C", 0.6667, 0.1667, 0.2444], ["C", 0.8333, 0.5, 0.2444], ["C", 0.0, 0.8333, 0.2444], ["C", 0.0, 0.3333, 0.2444], ["H", 0.1667, 0.6667, 0.2689], ["H", 0.3333, 0.0, 0.2689], ["H", 0.1667, 0.1667, 0.2689], ["H", 0.3333, 0.5, 0.2689], ["H", 0.5, 0.8333, 0.2689], ["H", 0.5, 0.3333, 0.2689], ["H", 0.6667, 0.6667, 0.2689], ["H", 0.8333, 0.0, 0.2689], ["H", 0.6667, 0.1667, 0.2689], ["H", 0.8333, 0.5, 0.2689], ["H", 0.0, 0.8333, 0.2689], ["H", 0.0, 0.3333, 0.2689], ["O", 0.808, 0.1669, 0.6654], ["N", 0.9929, 0.1523, 0.8429], ["O", 0.3347, 0.1753, 0.6623], ["O", 0.3307, 0.641, 0.6651], ["O", 0.9977, 0.8241, 0.9123], ["N", 0.5169, 0.2175, 0.8367], ["Sc", 0.1567, 0.489, 0.6929], ["Sc", 0.5649, 0.407, 0.9288], ["N", 0.9898, 0.4924, 0.6678], ["Sc", 0.6383, 0.0031, 0.6926], ["O", 0.8443, 0.3976, 0.838], ["N", 0.8434, 0.6627, 0.9614], ["Sc", 0.9981, 0.3545, 0.9307], ["O", 0.616, 0.1739, 0.7169], ["N", 0.1692, 0.3532, 0.9599], ["N", 0.8144, 0.0082, 0.7237], ["O", 0.6372, 0.5354, 0.8463], ["Sc", 0.6543, 0.1698, 0.9376], ["O", 0.5483, 0.0907, 0.7874], ["Sc", 0.9925, 0.5069, 0.756], ["Sc", 0.4892, 0.3867, 0.8192], ["O", 0.6735, 0.6787, 0.7224], ["O", 0.5, 0.4905, 0.6648], ["Nb", 0.3193, 0.4884, 0.9344], ["Sc", 0.3412, 0.6012, 0.8069], ["Sc", 0.3486, 0.0278, 0.8098], ["O", 0.1949, 0.0757, 0.8932], ["Sc", 0.6241, 0.9092, 0.8166], ["O", 0.6592, 0.829, 0.6661], ["N", 0.6927, 0.1013, 0.8441], ["Nb", 0.7088, 0.2637, 0.8074], ["O", 0.9921, 0.9808, 0.9609], ["O", 0.1835, 0.5198, 0.8395], ["O", 0.5267, 0.3892, 0.7349], ["O", 0.1843, 0.5935, 0.7787], ["O", 0.2892, 0.2892, 0.841], ["N", 0.4929, 0.9947, 0.6641], ["O", 0.4793, 0.7853, 0.7822], ["O", 0.1868, 0.7468, 0.8959], ["Sc", 0.3265, 0.9893, 0.684], ["Sc", 0.492, 0.181, 0.7506], ["Nb", 0.8193, 0.0501, 0.8755], ["O", 0.0042, 0.8456, 0.72], ["O", 0.6533, 0.3309, 0.9624], ["O", 0.7569, 0.8695, 0.8967], ["Sc", 0.8127, 0.5262, 0.87], ["O", 0.9002, 0.6242, 0.7765], ["Nb", 0.5357, 0.1069, 0.8674], ["O", 0.9014, 0.4766, 0.9065], ["N", 0.686, 0.8248, 0.9597], ["O", 0.4956, 0.4943, 0.9622], ["O", 0.4173, 0.4824, 0.7886], ["O", 0.6644, 0.3407, 0.6634], ["Sc", 0.8503, 0.8532, 0.6923], ["Sc", 0.8873, 0.791, 0.8118], ["O", 0.1432, 0.6437, 0.7219], ["Sc", 0.128, 0.875, 0.8721], ["Sc", 0.1387, 0.991, 0.7494], ["O", 0.5785, 0.2461, 0.902], ["Sc", 0.1529, 0.1661, 0.6881], ["O", 0.4703, 0.721, 0.8432], ["O", 0.5131, 0.9954, 0.9617], ["O", 0.7173, 0.7054, 0.7798], ["N", 0.162, 0.8277, 0.6647], ["O", 0.7664, 0.0062, 0.7815], ["O", 0.3337, 0.1623, 0.9616], ["Nb", 0.7223, 0.5612, 0.7533], ["O", 0.3233, 0.4861, 0.7194], ["Sc", 0.0077, 0.6818, 0.6916], ["O", 0.3626, 0.9388, 0.8527], ["Sc", 0.0104, 0.3551, 0.8231], ["O", 0.3787, 0.3721, 0.9091], ["N", 0.9992, 0.0094, 0.6655], ["O", 0.0032, 0.9882, 0.7831], ["Sc", 0.6566, 0.8319, 0.7526], ["O", 0.6978, 0.6008, 0.9059], ["Nb", 0.9199, 0.1464, 0.7532], ["O", 0.943, 0.7171, 0.8502], ["O", 0.8416, 0.6847, 0.665], ["O", 0.8266, 0.5055, 0.7236], ["O", 0.2859, 0.9263, 0.7638], ["O", 0.763, 0.8571, 0.8375], ["Sc", 0.1862, 0.2578, 0.8833], ["O", 0.1104, 0.172, 0.735], ["Sc", 0.8172, 0.3314, 0.6932], ["Sc", 0.1687, 0.0112, 0.9377], ["O", 0.9713, 0.3334, 0.7255], ["O", 0.1185, 0.2861, 0.7883], ["O", 0.3591, 0.6713, 0.9611], ["O", 0.1679, 0.8392, 0.9616], ["O", 0.3203, 0.1292, 0.7185], ["Sc", 0.2845, 0.6483, 0.8763], ["O", 0.4984, 0.8163, 0.7209], ["O", 0.64, 0.3827, 0.7842], ["O", 0.4597, 0.68, 0.9037], ["O", 0.8316, 0.1941, 0.9611], ["N", 0.951, 0.1765, 0.9015], ["Sc", 0.3178, 0.7617, 0.7509], ["O", 0.1451, 0.974, 0.828], ["N", 0.1845, 0.4594, 0.9033], ["O", 0.6239, 0.0222, 0.903], ["N", 0.8689, 0.2954, 0.7827], ["Nb", 0.8145, 0.7808, 0.9353], ["Sc", 0.6201, 0.6917, 0.8698], ["Sc", 0.4888, 0.6451, 0.6937], ["O", 0.1629, 0.3318, 0.6641], ["Sc", 0.3094, 0.3514, 0.7542], ["O", 0.0146, 0.5102, 0.9628], ["Sc", 0.5085, 0.3315, 0.6891], ["Sc", 0.5368, 0.8417, 0.9342], ["O", 0.3234, 0.1834, 0.7832], ["Sc", 0.0292, 0.6617, 0.9317], ["Nb", 0.1256, 0.146, 0.8162]]}, "definitions": "The barrier for holes is the channel's valence edge less the insulator's, and that for electrons is the insulator's conduction edge less the channel's. By our own rule, the glass's valence edge passes over one filled level for every 20 anions, which in oxides usually puts it 0.2 to 0.7 eV under the highest, and with nitrogen can put it further. Its conduction edge passes over up to as many empty levels that are spread over fewer than ten atoms.", "run_times": ["r²SCAN and HSE06 on the channel's crystal (8 atoms): 8 s on 16 vCPUs (Intel Xeon).", "melt, quench and vibrations of the glass with PET-MAD, 6 runs (102 atoms): 1,617 to 5,100 s each on 4 vCPUs (AMD EPYC).", "r²SCAN relaxation of the glass in the DFT code, 6 runs (102 atoms): 180 to 276 s each on 16 vCPUs (AMD EPYC, Intel Xeon).", "levels of the glass in the DFT code, once with HSE06 and twice with dielectric-dependent PBE0, 6 runs (102 atoms): 249 to 385 s each on 16 vCPUs (AMD EPYC, Intel Xeon).", "melt and quench of the insulator on the channel with PET-MAD, 10 runs (281 atoms): 1,028 to 2,969 s each on 16 vCPUs (AMD EPYC).", "r²SCAN relaxation of the stack in the DFT code, 10 runs (377 atoms): 143 to 460 s each on 16 vCPUs (AMD EPYC, Intel Xeon)."]}